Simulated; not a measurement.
{"formula": "MgPd6P", "space_group": "R-3", "property": "electric field gradients and quadrupole couplings", "method": {"name": "r²SCAN", "program": "dft", "known_error": "In our tests on 74 crystals, 83 quadrupole couplings of various elements lay typically 10% from the measured ones, and within 25% four times in five, though small ones can be far off."}, "notes": ["The gradients are for atoms at rest. Vzz is the tensor's principal value of largest size. A coupling is the size of eQVzz/h, for the isotope's tabulated quadrupole moment Q (Stone, IAEA, INDC(NDS)-0833, 2021)."], "caution": "Some of these results are doubtful; see the notes after them.", "values": {"sites": {"Mg": {"Vzz_1e21_V_per_m2": 0.5, "asymmetry": 0.0, "Vzz_axis": "along c", "isotope": "25Mg", "quadrupole_coupling_size_MHz": 2.42, "highest_NQR_line_MHz": 0.726}, "Pd": {"Vzz_1e21_V_per_m2": null}, "P": {"Vzz_1e21_V_per_m2": -1.0, "asymmetry": 0.0}}}, "structure": {"cell": {"a": 7.647, "c": 7.334}, "sites": [["Mg", "3a", 0, 0, 0], ["Pd", "18f", 0.0414, 0.2502, 0.6851], ["P", "3b", 0, 0, 0.5]], "relaxed_in": "r²SCAN", "starting_structure": "a calculated one from the Alexandria database"}, "ground_state": {"method": "r²SCAN", "program": "dft", "energy_above_hull_meV_per_atom": 82, "magnetic_order": "none"}, "notes_on_the_results": {"notes": ["In 10²¹ V/m², Vzz comes out as +6.19 (asymmetry 0.66) at Pd. That isn't given as a value, since it's what is left of large parts that cancel, on which our codes have disagreed.", "At P, a coarser mesh of k-points may change the gradient by up to a quarter, or by 0.04 × 10²¹ V/m² where it is small."]}, "run_times": {"this_property": ["r²SCAN single point with electric field gradients, 2 runs (8 atoms): 17 s (16×16×16 k-mesh) and 31 s (2,000 k-points) on 16 vCPUs."]}}